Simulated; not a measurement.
{"formula": "Ba2CeUS6", "space_group": "P2_1/c", "property": "magnetic ground state among collinear orders", "method": {"name": "r²SCAN+rVV10", "program": "dft", "known_error": "On compounds of Ce, Yb and the actinides in our tests, it told rightly whether a magnet has a net moment or is an antiferromagnet in 29 of 41, and gave moments to 30 of 43 that have no magnetic order. Its competing phases and elements may have used any of our builds. Put on one zero, their energies agreed within 0.13 meV per atom in nine of ten, but about one magnetic run in fifty ended in another state."}, "notes": ["The moments are spins alone, and a site's is that within a sphere whose radius is about 0.4 of its atom's shortest bond.", "A label such as S1 counts that element's sites, in the structure's order.", "The values with spin–orbit coupling rest on a further run, with no atom moved and the spins started along c. All the others leave it out. A small change in Ce's spin doesn't show that the coupling matters little.", "r²SCAN leaves the 4f electron of trivalent Ce at the Fermi level, which can make an insulator a metal. A partly filled 4f shell has several states in r²SCAN, and a calculation can end in one that is up to 0.1 eV per atom above the lowest.", "A partly filled 5f shell has several states in r²SCAN, and a calculation can end in one that is up to 0.1 eV per atom above the lowest, with another gap and another ranking of the magnetic orders.", "The moments on uranium are the spins alone, without the orbital moment, which opposes the spin and is usually as large or larger. The real moments on uranium, and their order, may be quite different, or they may vanish.", "r²SCAN puts the filled 5f levels of uranium too high and the empty ones too low, so the real gap may be much wider than r²SCAN's.", "The moment on Ce is the spin alone, without the orbital moment, which opposes the spin and is usually larger."], "caution": "Some of these results are doubtful; see the notes after them.", "values": {"magnetic_order": "antiferromagnetic", "kind_of_order_is_decided_in_this_method": false, "net_moment_μB_per_formula_unit": 0.0, "site_moments_μB": {"Ce": [0.93, -0.93], "U": [1.22, -1.22], "S1": [0.03, -0.03], "S2": [0.05, -0.05], "S3": [0.05, -0.05]}, "with_spin_orbit": {"sizes_of_spin_moments_μB": {"Ce": 0.9, "U": 1.11}}, "without_it_on_the_same_k_points": {"sizes_of_spin_moments_μB": {"Ce": 0.93, "U": 1.22}}, "list_of_orders": [{"order": "the ground state's order (spins opposed in none of the U–U pairs at 7.22 Å, all at 7.37 Å, all of the Ce–Ce pairs at 7.37 Å, all of the Ce–U pairs at 5.20 Å and none at 5.22 Å)", "energy_meV_per_magnetic_atom": -0.4}, {"order": "spins opposed in none of the U–U pairs at 7.22 Å, none at 7.37 Å, all of the Ce–Ce pairs at 7.37 Å, half of the Ce–U pairs at 5.20 Å and half at 5.22 Å", "energy_meV_per_magnetic_atom": -0.3}, {"order": "spins opposed in none of the U–U pairs at 7.22 Å, half at 7.37 Å, half of the Ce–Ce pairs at 7.37 Å, half of the Ce–U pairs at 5.20 Å and none at 5.22 Å", "energy_meV_per_magnetic_atom": -0.1}, {"order": "parallel spins", "energy_meV_per_magnetic_atom": 0}, {"order": "Ce opposed to U (spins opposed in none of the U–U pairs at 7.22 Å, none at 7.37 Å, none of the Ce–Ce pairs at 7.37 Å, all of the Ce–U pairs at 5.20 Å and all at 5.22 Å)", "energy_meV_per_magnetic_atom": 0.3}, {"order": "spins opposed in all of the U–U pairs at 7.22 Å, half at 7.37 Å, half of the Ce–Ce pairs at 7.37 Å, half of the Ce–U pairs at 5.20 Å and half at 5.22 Å", "energy_meV_per_magnetic_atom": 0.6}]}, "structure": {"cell": {"a": 7.224, "b": 7.544, "c": 12.651, "beta": 124.68}, "sites": [["Ba", "4e", 0.2685, 0.0656, 0.7499], ["Ce", "2a", 0, 0, 0], ["U", "2d", 0.5, 0, 0.5], ["S", "4e", 0.1648, 0.0249, 0.2591], ["S", "4e", 0.2548, 0.6915, 0.0479], ["S", "4e", 0.3623, 0.2094, 0.0507]], "relaxed_in": "r²SCAN+rVV10", "starting_structure": "a calculated one from the Alexandria database"}, "ground_state": {"method": "r²SCAN+rVV10", "program": "dft", "energy_above_hull_meV_per_atom": 0}, "notes_on_the_results": {"notes": ["By their coarse meshes of k-points, the list's energies can be several meV off.", "The magnetic order is undecided, since the lowest states are too close to rank with confidence. One of them has a net moment of 1.1 μB per formula unit, and the values are for another. U spins are parallel out to 7.22 Å, and opposed in all of the U–U pairs at 7.37 Å and in none at 7.54 Å. Ce spins are parallel out to 7.22 Å, and opposed in all of the Ce–Ce pairs at 7.37 Å and in none at 7.54 Å. The spins form alternating (001) layers, 5.2 Å apart.", "This is the lowest state found from 20 collinear starts. The list's distances and energies, per Ce or U atom, are from rougher runs with fewer k-points, on the structure relaxed from parallel spins. With the full k-points, and relaxed only where that promised a gain, this state lies 0.3 meV per Ce or U atom below parallel spins. Relaxing this order promised next to no gain, so its structure is the one to which the parallel start relaxed. The list leaves out further states, from +0.4 up."]}}